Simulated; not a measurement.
{"film": "organosilicate glass (SiCOH) with two methyl groups to three Si", "guest": "Cu", "charge": "0", "method": "Plane-wave PAW DFT in our DFT code, at Γ, in fixed periodic cells with one added atom of the guest. Many starts were proposed by a learned potential, and r²SCAN found every structure here, with a cutoff of 330 eV, coarse grids and a held total spin. Energies are single points at those structures, with a free spin and the program's search for lower electronic states, in r²SCAN, r²SCAN+rVV10 and PBEsol at 570 eV, and in HSE06 and DD-PBE0 at 510 eV. (The cutoffs are smooth, and the program's warnings quote their upper ends, 10% higher.) Another method may prefer another site, spin or path than r²SCAN's. DD-PBE0 is PBE0 with 1/ε∞ of exact exchange, here 0.48. A full shell with a wide gap was tested for a magnetic state only in r²SCAN. There is no spin–orbit coupling, and no thermal or zero-point term. A cell's highest filled and lowest empty Kohn–Sham levels are given where they lie at the guest, shifted for its images, which can put them outside the gap.", "cells": "The film is modelled by 5 periodic cells, with no surface, which were chosen from 12 for a low energy and a wide gap. Each was built from chosen groups, with no dangling bond, by Wooten, Winer and Weaire's bond switching on our own rough springs, at a chosen 1.45 g/cm³, so its chemistry is assumed, and a deposited film has more defects. The learned potential PET-MAD-S 1.6 then relaxed each, with or without a brief anneal, and kept whichever of 50 or more local disturbances lowered it, and r²SCAN+rVV10 relaxed it to zero stress. This record uses 4 of them.", "check_against_measurements": "This film and charge haven't been checked. In the method's main check, which it missed, singly charged ions' barriers in SiO₂ and As₂Se₃ were about a quarter too low. Six looser comparisons were from 56% too low to 31% too high, and four disputed or doubtful measurements were missed by factors of 2 to 9.", "known_errors": "Cells' barriers scatter by a median 21% of their mean. A missed chain leaves a barrier too high, and a missed site too low. Searched twice as hard from another seed, 11 barriers under 2.8 eV moved by a mean of 7% (37% at worst). Higher ones are usually too high: 11 moved by a mean of 12% (39% at worst), mostly downwards. The RPA, at r²SCAN's structures, differed from 113 full shells' barriers by a mean of 4%, and VASP's r²SCAN from 14 barriers by 1%. In cells four times as large, 9 barriers at charge +1 moved by a mean of 1.4%, and 3 other saddles weren't found again. Real films have rarer and deeper traps, and other defects, than a few small cells do.", "film_alone": {"atoms_in_a_cell": {"Si": 27, "C": 18, "O": 45, "H": 54}, "density_g_per_cm3": 1.6, "r²SCAN_permittivity_at_Γ_as_a_median_of_three_cells": {"static": 3.08, "optical": 2.09}, "gap_at_Γ_eV": {"r²SCAN": 6.3, "r²SCAN+rVV10": 6.16, "PBEsol": 5.66, "HSE06": 7.13, "DD-PBE0": 9.95}}, "definitions": "A cell's barrier is the highest top on the lowest chain of hops found that takes the guest from its lowest site to a site at least 10 Å away, and counts from the lowest site. The search, in r²SCAN, pulled the guest from the low sites in many directions, ran elastic bands between some of them, converged the saddles that mattered, and relaxed to both sides of each. The other methods were run only at the first site and r²SCAN's one or two highest tops, so they can miss their own highest. It's that atom's own barrier, with no field and no other defect. The charge is the whole cell's, and the barrier has no correction for its images. The film's strain energy is that of its atoms as they stand, with the guest taken away, over the untouched film. Its lasting change compares the last site with the first, each emptied and relaxed. Two of the film's atoms count as bonded up to 0.33 Å over their covalent radii's sum, unless both are Si, Ge, B or P and they share two or more N, O or C neighbours. A bond is listed as broken or made only if their distance also changes by over 0.5 Å, and a metal's contacts with metals, Si or Ge aren't listed.", "this_charge's_mean_energy_over_the_stablest_at_mid-gap_eV": {"r²SCAN": 1.21, "HSE06": 1.65}, "mean_barrier_eV": {"r²SCAN": 1.05, "r²SCAN+rVV10": 1.03, "PBEsol": 1.04, "HSE06": 1.06, "DD-PBE0": 1.11}, "methods_spread_percent_of_r²SCAN's": 8, "methods_agree_on_the_cells'_order": true, "rates": {"about": "log₁₀ of the rate a second of such a move, from each method's mean barrier, with an assumed prefactor of 10¹³ a second, no field, and the film and the charge unchanged. An error of 0.2 eV is 1.5 powers of ten at 400 °C.", "100 °C": {"r²SCAN": -1.2, "r²SCAN+rVV10": -0.9, "PBEsol": -1.0, "HSE06": -1.3, "DD-PBE0": -2.0, "r²SCAN's_slowest_and_fastest_cells": [-8.7, 9.5]}, "400 °C": {"r²SCAN": 5.1, "r²SCAN+rVV10": 5.3, "PBEsol": 5.2, "HSE06": 5.1, "DD-PBE0": 4.7, "r²SCAN's_slowest_and_fastest_cells": [0.9, 11.0]}}, "by_cell": {"cell 1": {"search": "102 pulls and 4 bands met 78 sites and 14 converged saddles, in 5,947 force calls, of which the last 3,927 gained little or nothing.", "barrier_eV": {"r²SCAN": 1.61, "r²SCAN+rVV10": 1.56, "PBEsol": 1.7, "HSE06": 1.66, "DD-PBE0": 1.57}, "r²SCAN": {"lowest_site": {"film's_bonds_changed": {"broken": {"C–H": 1}}, "neighbours_Å": "H 1.52, C 1.96, O 2.21", "guest's_Bader_charge_e": 0.62, "cell's_moment_μB": 1.0, "guest's_Hirshfeld_moment_μB": 0.48, "highest_filled_level": {"over_the_film's_valence_edge_eV": 2.88, "share_on_the_guest": 0.35}, "lowest_empty_level": {"over_the_film's_valence_edge_eV": 4.2, "share_on_the_guest": 0.44}, "film's_strain_energy_eV": 4.74, "atoms_within_3.6_Å_of_the_guest_xyz": "H -0.51 -1.39 0.33; C -1.49 1.27 0.11; O 2.02 -0.37 -0.80; H -1.38 1.94 -0.75; H -2.45 0.76 0.05; O 0.43 1.54 2.07; Si -1.11 1.99 1.74; O 1.58 2.12 -1.25; H -0.15 0.21 -2.95; Si 2.06 0.75 -2.01; H -0.02 -2.43 -2.01; Si 2.95 -1.56 -0.08; H 1.12 -3.20 0.06; C 0.87 0.26 -3.33; H -2.78 -2.15 0.62"}, "highest_top": {"distance_from_the_lowest_site_Å": 9.1, "film's_bonds_changed_since_then": "none", "neighbours_Å": "H 1.45, O 1.93", "guest's_Bader_charge_e": 0.36, "cell's_moment_μB": 1.0, "highest_filled_level": {"over_the_film's_valence_edge_eV": 2.94, "share_on_the_guest": 0.72}, "film's_strain_energy_eV": 5.1, "atoms_within_3.6_Å_of_the_guest_xyz": "H 0.01 -0.46 1.38; O 0.04 1.03 -1.63; H 1.92 1.59 0.84; H -2.15 -1.68 -0.15; H -2.01 1.49 1.13; Si 0.52 2.52 -0.99; H -1.31 -2.03 1.34; C 1.23 2.42 0.70; H 0.46 2.35 1.47; H 0.71 -1.52 2.53; H -0.68 -1.74 -2.55; C -1.92 -2.48 0.56; H -2.99 1.24 -0.31; Si -0.22 0.57 -3.21; C -2.76 1.95 0.48; C -1.16 -1.00 -3.21; O 0.28 -3.39 -1.06"}, "hops": [{"top_eV": 0.56, "top_is": "the highest point of a pull or a band, as no saddle converged", "neighbours_at_the_top_Å": "H 1.50, C 1.92", "next_site_eV": 0.03, "neighbours_there_Å": "H 1.52, C 1.92, O 2.08", "guest_moves_Å": 3.1, "film's_largest_move_Å": 2.4}, {"top_eV": 1.54, "neighbours_at_the_top_Å": "H 1.46, O 1.96, O 2.36", "next_site_eV": 0.93, "neighbours_there_Å": "H 1.46, O 1.97", "guest_moves_Å": 4.5, "film's_largest_move_Å": 5.8, "lesser_sites_passed": 2}, {"top_eV": 1.27, "neighbours_at_the_top_Å": "H 1.48, O 2.25, O 2.32", "next_site_eV": 1.1, "neighbours_there_Å": "H 1.47, O 2.00", "guest_moves_Å": 1.5, "film's_largest_move_Å": 0.8}, {"top_eV": 1.61, "neighbours_at_the_top_Å": "H 1.45, O 1.93", "next_site_eV": 0.85, "neighbours_there_Å": "H 1.47, O 1.97", "guest_moves_Å": 4.1, "film's_largest_move_Å": 6.5}], "film's_bonds_changed_at_the_end": "none", "lasting_change_in_the_film_eV": 0.0}}, "cell 2": {"search": "258 pulls and 21 bands met 116 sites and 34 converged saddles, in 13,233 force calls, of which the last 4,100 gained little or nothing.", "barrier_eV": {"r²SCAN": 0.96, "r²SCAN+rVV10": 0.95, "PBEsol": 0.79, "HSE06": 0.95, "DD-PBE0": 1.16}, "r²SCAN": {"lowest_site": {"film's_bonds_changed": {"broken": {"C–H": 1}}, "neighbours_Å": "H 1.53, C 1.94, O 2.17, O 2.57", "guest's_Bader_charge_e": 0.66, "cell's_moment_μB": 1.0, "guest's_Hirshfeld_moment_μB": 0.49, "highest_filled_level": {"over_the_film's_valence_edge_eV": 3.09, "share_on_the_guest": 0.36}, "lowest_empty_level": {"over_the_film's_valence_edge_eV": 4.45, "share_on_the_guest": 0.45}, "film's_strain_energy_eV": 4.96, "atoms_within_3.6_Å_of_the_guest_xyz": "H -0.33 -1.47 -0.25; C 0.38 0.07 1.90; O -0.34 0.74 -2.02; H 1.19 -0.65 2.04; H -0.50 -0.33 2.41; O 1.38 2.06 -0.71; Si 0.51 2.17 -2.09; O -3.17 -0.04 0.34; Si 0.87 1.66 2.64; Si -1.54 0.17 -3.01; H 0.88 -2.85 -1.67; O -2.59 -0.66 -2.15; O -1.53 3.12 0.37"}, "highest_top": {"distance_from_the_lowest_site_Å": 1.6, "film's_bonds_changed_since_then": "none", "neighbours_Å": "H 1.46, O 2.05", "guest's_Bader_charge_e": 0.29, "cell's_moment_μB": 1.0, "guest's_Hirshfeld_moment_μB": 0.43, "highest_filled_level": {"over_the_film's_valence_edge_eV": 4.38, "share_on_the_guest": 0.38}, "lowest_empty_level": {"over_the_film's_valence_edge_eV": 5.7, "share_on_the_guest": 0.27}, "film's_strain_energy_eV": 2.12, "atoms_within_3.6_Å_of_the_guest_xyz": "H -0.22 -0.98 1.07; O -0.20 1.85 -0.86; C -1.25 0.01 1.71; H -2.15 0.03 1.08; H -1.39 -0.76 2.47; O 0.34 2.43 1.64; Si 0.59 2.95 0.12; O -1.85 0.55 -2.39; Si -0.79 1.61 2.50; H 2.82 0.24 1.47; Si -1.05 1.96 -2.28; H 0.77 -2.55 -2.14; O 2.16 2.84 -0.22"}, "hops": [{"top_eV": 0.96, "neighbours_at_the_top_Å": "H 1.46, O 2.05", "next_site_eV": 0.1, "neighbours_there_Å": "O 2.11", "guest_moves_Å": 2.6, "film's_largest_move_Å": 2.7, "lesser_sites_passed": 1}, {"top_eV": 0.31, "neighbours_at_the_top_Å": "H 2.14", "next_site_eV": 0.11, "neighbours_there_Å": "O 2.08", "guest_moves_Å": 5.2, "film's_largest_move_Å": 0.9, "lesser_sites_passed": 2}, {"top_eV": 0.34, "neighbours_at_the_top_Å": "none (the nearest is H at 2.60)", "next_site_eV": 0.16, "neighbours_there_Å": "O 2.10", "guest_moves_Å": 3.4, "film's_largest_move_Å": 0.8, "lesser_sites_passed": 1}, {"top_eV": 0.31, "neighbours_at_the_top_Å": "none (the nearest is H at 2.58)", "next_site_eV": 0.18, "neighbours_there_Å": "O 2.14", "guest_moves_Å": 4.1, "film's_largest_move_Å": 0.3, "lesser_sites_passed": 1}], "film's_bonds_changed_at_the_end": {"made": {"C–H": 1}}, "lasting_change_in_the_film_eV": 0.0}}, "cell 3": {"search": "129 pulls and 5 bands met 62 sites and 28 converged saddles, in 6,005 force calls, of which the last 3,788 gained little or nothing.", "barrier_eV": {"r²SCAN": 0.26, "r²SCAN+rVV10": 0.27, "PBEsol": 0.14, "HSE06": 0.25, "DD-PBE0": 0.32}, "r²SCAN": {"lowest_site": {"film's_bonds_changed": "none", "neighbours_Å": "O 2.11", "guest's_Bader_charge_e": 0.05, "cell's_moment_μB": 1.0, "guest's_Hirshfeld_moment_μB": 0.72, "highest_filled_level": {"over_the_film's_valence_edge_eV": 3.47, "share_on_the_guest": 0.69}, "lowest_empty_level": {"over_the_film's_valence_edge_eV": 4.93, "share_on_the_guest": 0.59}, "film's_strain_energy_eV": 0.08, "atoms_within_3.6_Å_of_the_guest_xyz": "O -0.08 2.03 -0.58; H 1.65 1.35 1.73; H 0.17 1.85 2.54; Si -0.99 2.31 -1.92; C 1.05 2.21 2.01; O -0.98 1.00 -2.86; Si 0.57 3.13 0.51; H 3.20 -0.57 -0.23; H -3.02 -1.60 0.68; O -1.08 -1.62 -2.89"}, "highest_top": {"distance_from_the_lowest_site_Å": 9.6, "film's_bonds_changed_since_then": "none", "neighbours_Å": "H 2.01", "guest's_Bader_charge_e": 0.12, "cell's_moment_μB": 1.0, "guest's_Hirshfeld_moment_μB": 0.59, "highest_filled_level": {"over_the_film's_valence_edge_eV": 3.38, "share_on_the_guest": 0.51}, "lowest_empty_level": {"over_the_film's_valence_edge_eV": 4.57, "share_on_the_guest": 0.47}, "film's_strain_energy_eV": 0.06, "atoms_within_3.6_Å_of_the_guest_xyz": "H -1.90 -0.47 0.46; H -1.21 1.54 -1.18; H 0.64 -1.64 -1.67; H 2.41 1.00 0.17; O 0.18 1.81 2.13; O 1.12 -0.63 2.62; Si 1.54 0.95 2.46; C -2.83 -0.82 0.95; C 2.82 1.19 1.17; C 1.08 -1.59 -2.68; H 0.65 -0.71 -3.16; H 2.03 -2.53 0.65; C -1.90 2.06 -1.87; H -2.58 -1.09 1.97"}, "hops": [{"top_eV": 0.19, "neighbours_at_the_top_Å": "none (the nearest is H at 2.25)", "next_site_eV": 0.13, "neighbours_there_Å": "O 2.19", "guest_moves_Å": 3.2, "film's_largest_move_Å": 2.0, "lesser_sites_passed": 2}, {"top_eV": 0.18, "neighbours_at_the_top_Å": "O 2.56", "next_site_eV": 0.08, "neighbours_there_Å": "O 2.09", "guest_moves_Å": 2.5, "film's_largest_move_Å": 0.2}, {"top_eV": 0.24, "neighbours_at_the_top_Å": "none (the nearest is H at 2.26)", "next_site_eV": 0.08, "neighbours_there_Å": "O 2.10, H 2.21", "guest_moves_Å": 4.4, "film's_largest_move_Å": 2.1, "lesser_sites_passed": 2}, {"top_eV": 0.26, "neighbours_at_the_top_Å": "H 2.01", "next_site_eV": 0.2, "neighbours_there_Å": "H 2.10, O 2.11", "guest_moves_Å": 2.7, "film's_largest_move_Å": 0.5}], "film's_bonds_changed_at_the_end": "none", "lasting_change_in_the_film_eV": 0.0}}, "cell 4": {"search": "121 pulls and 4 bands met 78 sites and 26 converged saddles, in 7,546 force calls, of which the last 3,882 gained little or nothing.", "barrier_eV": {"r²SCAN": 1.35, "r²SCAN+rVV10": 1.32, "PBEsol": 1.51, "HSE06": 1.37, "DD-PBE0": 1.39}, "r²SCAN": {"lowest_site": {"film's_bonds_changed": {"broken": {"C–H": 1}}, "neighbours_Å": "H 1.53, C 1.90, O 2.01", "guest's_Bader_charge_e": 0.6, "cell's_moment_μB": 1.0, "guest's_Hirshfeld_moment_μB": 0.49, "highest_filled_level": {"over_the_film's_valence_edge_eV": 2.52, "share_on_the_guest": 0.37}, "lowest_empty_level": {"over_the_film's_valence_edge_eV": 3.89, "share_on_the_guest": 0.44}, "film's_strain_energy_eV": 4.9, "atoms_within_3.6_Å_of_the_guest_xyz": "H 0.21 -0.53 -1.42; C 1.56 -0.37 1.01; O -1.88 0.71 -0.05; H 1.25 -0.41 2.06; H 1.91 -1.37 0.73; Si -2.00 2.13 0.83; Si 2.94 0.81 0.78; H -0.57 1.50 2.72; Si -2.93 0.08 -1.21; H -0.24 -3.23 -0.07; H -1.89 -2.06 -1.75; O -0.98 3.22 0.22; H 1.98 -0.85 -2.70; O 3.24 1.17 -0.77; C -1.60 1.83 2.60; C -2.84 -1.73 -1.33"}, "highest_top": {"distance_from_the_lowest_site_Å": 5.1, "film's_bonds_changed_since_then": "none", "neighbours_Å": "H 1.45, O 1.95", "guest's_Bader_charge_e": 0.31, "cell's_moment_μB": 1.0, "highest_filled_level": {"over_the_film's_valence_edge_eV": 2.63, "share_on_the_guest": 0.77}, "film's_strain_energy_eV": 4.93, "atoms_within_3.6_Å_of_the_guest_xyz": "H -1.38 -0.32 0.29; O 1.89 0.45 -0.15; Si 2.33 0.35 1.46; H 1.09 -1.66 2.18; H -1.90 1.00 2.06; Si 2.35 0.49 -1.75; O 1.40 1.44 2.22; H 0.31 1.60 -2.52; H -2.91 -1.06 -0.80; H -1.82 -2.37 -1.18; H -1.48 2.54 1.31; C 2.13 -1.39 2.01; O 2.05 -1.00 -2.32; C -1.50 1.99 2.26; C 1.38 1.83 -2.54; H 2.53 -2.05 1.24"}, "hops": [{"top_eV": 0.37, "neighbours_at_the_top_Å": "H 1.49, C 1.95, O 2.46", "next_site_eV": 0.22, "neighbours_there_Å": "H 1.47, C 2.03, O 2.05", "guest_moves_Å": 1.7, "film's_largest_move_Å": 1.1}, {"top_eV": 0.44, "neighbours_at_the_top_Å": "H 1.50, C 1.93, H 2.19, H 2.21", "next_site_eV": 0.25, "neighbours_there_Å": "H 1.48, C 2.01, O 2.17", "guest_moves_Å": 3.4, "film's_largest_move_Å": 4.7, "lesser_sites_passed": 2}, {"top_eV": 1.35, "neighbours_at_the_top_Å": "H 1.45, O 1.95", "next_site_eV": 0.91, "neighbours_there_Å": "H 1.46, O 1.97", "guest_moves_Å": 7.6, "film's_largest_move_Å": 3.1, "lesser_sites_passed": 4}, {"top_eV": 1.18, "neighbours_at_the_top_Å": "H 1.46, O 2.25, O 2.28", "next_site_eV": 0.91, "neighbours_there_Å": "H 1.46, O 1.97", "guest_moves_Å": 1.8, "film's_largest_move_Å": 1.3}, {"top_eV": 1.29, "neighbours_at_the_top_Å": "H 1.48, H 2.07, H 2.11, O 2.33", "next_site_eV": 1.11, "neighbours_there_Å": "H 1.47, H 1.86, H 1.92", "guest_moves_Å": 2.4, "film's_largest_move_Å": 1.5, "lesser_sites_passed": 1}], "film's_bonds_changed_at_the_end": "none", "lasting_change_in_the_film_eV": 0.0}}}, "doubts": ["Some of these results are doubtful; see the notes after them."], "notes_on_the_results": {"doubts": ["At the highest top in cell 1, in r²SCAN, r²SCAN+rVV10, PBEsol, HSE06 and DD-PBE0, much of the spin lies in the film, away from the guest.", "In cell 1 the guest leaves the film damaged, so a lower way probably exists, which may be a collective one.", "At the highest top in cell 4, in r²SCAN, r²SCAN+rVV10, PBEsol, HSE06 and DD-PBE0, much of the spin lies in the film, away from the guest."]}, "run_times": ["further relaxations at one charge, in r²SCAN at the searches' cutoff, in our DFT code, 4 runs (145 atoms): 88 to 113 s each on one H200.", "a stretch of the search for hops, in r²SCAN at the searches' cutoff, in our DFT code, 4 runs (145 atoms): 1,096 to 1,434 s each on one H200.", "single points in r²SCAN, with the search for lower states, in our DFT code, 13 runs (144 to 145 atoms): 132 to 674 s each on 8 vCPUs (AMD EPYC, AMD EPYC 9755, Intel Xeon).", "single points in r²SCAN, then r²SCAN+rVV10, then PBEsol, with the search for lower states, in our DFT code, 11 runs (145 atoms): 180 to 227 s each on 8 vCPUs (AMD EPYC, AMD EPYC 9755).", "single points in HSE06, then DD-PBE0, with the search for lower states, in our DFT code, 10 runs (145 atoms): 26 to 37 s each on one H200.", "relaxations of the film with the guest taken out, in r²SCAN at the searches' cutoff, in our DFT code, 4 runs (144 atoms): 120 to 469 s each on 4 vCPUs (AMD EPYC, AMD EPYC 9755).", "bands that could complete a lower chain, in r²SCAN at the searches' cutoff, in our DFT code, 2 runs (145 atoms): 24 to 99 s each on one H100.", "a stretch of the search for hops, in r²SCAN at the searches' cutoff, in our DFT code (145 atoms): 1,405 s on one H100.", "single points in HSE06, then DD-PBE0, with the search for lower states, in our DFT code (145 atoms): 43 s on one H100."]}